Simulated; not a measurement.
{"formula": "Ca2Cu4InSn3", "space_group": "P-4m2", "property": "optical response and colour of a metal", "method": {"name": "r²SCAN", "program": "dft", "known_error": "In our tests on 21 metals, its reflectance near 633 nm missed the measured one by 4 percentage points in the median, but by 19 to 28 in copper, TiN and AuAl₂, and in an earlier test by 38 in VN."}, "notes": ["The spectrum is that of independent particles, without local fields or spin–orbit coupling. The free electrons' damping isn't calculated, but taken as 0.1 eV. The transitions between bands are smeared by 0.1 eV, and their lifetimes, which would smooth peaks and dips, are left out.", "A reflectance is a flat surface's at normal incidence, and the colour is that of its mirror reflection in daylight. They and ε are means over polarisations. The film is free-standing and has that mean ε, and the sunlight is AM1.5G. The sphere is far smaller than the wavelength, and a value for a range is a mean over photon energy. The dip is the lowest clear local minimum from 390 to 750 nm, and its place is only rough.", "r²SCAN puts the filled d bands of Cu too high, so any transitions from them begin too low, in a true metal by some tenths of an eV.", "The lowest plasmon is taken as the first energy at which ε₁ rises through zero with an ε₂ under 2, or under 5 if that zero is sharp. The strongest peak of energy loss can lie far higher. Over 8 eV ε₁ often grazes zero, so the plasmon can be many eV wide, and another zero could have counted. Its energy hasn't been tested against measurement."], "values": {"unscreened_plasma_energy_of_free_electrons_eV": 5.71, "least_unscreened_plasma_energy_over_polarisations_eV": 5.48, "polarisation_of_plasmon_and_onset": "none, as they are those of the mean ε", "lowest_plasmon_eV": 12.54, "interband_onset_eV": null, "reflectance_percent": {"450 nm": 43, "550 nm": 53, "633 nm": 60, "650 nm": 59}, "permittivity_at_633_nm": {"ε1": -5.9, "ε2": 15}, "dip_in_reflectance": {"wavelength_nm": 500, "reflectance_percent": 42}, "interband_ε2": {"0.5 eV": 50, "0.75 eV": 31, "1 eV": 17, "1.25 eV": 15, "1.5 eV": 14, "2 eV": 14, "3 eV": 11, "5 eV": 5.7}, "plasmonic_quality_−ε1/ε2_at_633_nm": 0.4, "colour_CIELAB": {"L*": 78, "a*": 6, "b*": 11, "C*": 12}, "sunlight_absorbed_by_an_opaque_piece_percent": 36, "daylight_through_a_10_nm_film_percent": 38, "width_of_hyperbolic_range_eV": 0.0, "absorption_of_a_small_sphere_in_water_um2_per_um3": {"400 to 700 nm": 23, "700 to 1350 nm": 6.3}, "mean_interband_ε2_from_800_to_2500_nm": 23}, "structure": {"cell": {"a": 4.388, "c": 10.818}, "sites": [["Ca", "2g", 0, 0.5, 0.2378], ["Cu", "1a", 0, 0, 0], ["Cu", "1b", 0.5, 0.5, 0], ["Cu", "2g", 0, 0.5, 0.6383], ["In", "1c", 0.5, 0.5, 0.5], ["Sn", "1d", 0, 0, 0.5], ["Sn", "2g", 0, 0.5, 0.8722]], "relaxed_in": "r²SCAN", "starting_structure": "a calculated one from the Alexandria database"}, "ground_state": {"method": "r²SCAN", "program": "dft", "energy_above_hull_meV_per_atom": 28, "magnetic_order": "none"}, "notes_on_the_results": {"notes": ["The free electrons' plasma energy is 5.71 eV (5.8 across c and 5.5 along c). The mean ε₁ first rises through zero at 2.78 eV, but with an ε₂ of 10 that is too damped to count as a plasmon. The lowest zero that is sharp, or has little loss, is the plasmon at 12.54 eV.", "Up to 8 eV, the mean ε₂ of the transitions between bands has a local peak of 13 at 3.2 eV. It is already over 1 at 0.3 eV, the lowest energy that is looked at, so no onset is given. A clear window, in which it stays under 1 just above the plasmon, is looked for only where the plasmon lies under 5 eV.", "Between 0.5 and 5 eV, a small sphere of it in water absorbs with its most prominent peak at 2.32 eV, where its cross-section for each volume is 30 μm² per μm³ and ε is −2.3 + 5.4i for the polarisation that absorbs most. By 5 eV that cross-section has risen further, to 94. The sphere's plasmon needs ε₁ near −3.5 and a small ε₂.", "From 2.44 eV to 2.97 eV, ε₁ is negative for one polarisation and positive for another, and that is the widest of several such stretches. But to count as hyperbolic it has to be larger in size than ε₂ in both, and no such range is 0.05 eV wide. Within that stretch it comes nearest at 2.68 eV, where ε is −2.2 + 11i across c and 3.2 + 7.7i along c."]}, "run_times": {"this_property": ["r²SCAN single point with independent-particle optics (10 atoms, 294 k-points, 147-point k-mesh for the optics, 148 bands, k·p interpolation between the k-points): 55 s on 4 vCPUs (AMD EPYC)."]}}